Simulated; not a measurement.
{"formula": "V3CrB4", "space_group": "Pmm2", "property": "relaxed structure and formation energy", "method": {"name": "r²SCAN", "program": "dft", "known_error": "On alloys and other crystals with few anions or none in our tests, it missed measured formation enthalpies by 0.05 eV per atom and volumes by 1.5% on average. Its competing phases and elements may have used any of our builds. Put on one zero, their energies agreed within 0.13 meV per atom in nine of ten, but about one magnetic run in fifty ended in another state."}, "notes": ["A learned potential took the relaxation's first steps, and DFT finished it. No distortion of lower symmetry was looked for, except any that an order of spins or orbitals brings, so the crystal may be unstable against one.", "The hull is built from a list of measured and predicted phases of these elements, in the same method. Most of those were relaxed by a learned potential and then loosely by DFT, which in a few left the potential's cell as it was.", "In our tests the cohesive energies of 22 transition metals missed by 0.4 eV per atom on average, and a compound carries its elements' errors in proportion.", "The states at the Fermi level are averaged over about 0.1 eV.", "A label such as V1 counts that element's sites, in the structure's order.", "The formation energy is relative to bcc V, antiferromagnetic bcc Cr and α-rhombohedral B.", "Our list of phases has no other structure of this formula, so none was compared.", "r²SCAN puts the magnetic metals Cr, Fe and Co too low in energy beside many of their compounds, so one that has been made can seem unstable, most of all where that element is among its competing phases. In our tests, the formation energies of CoSb, Co₂P, Zr₂Co, HfCo₂, FeGe, FeSi and Cr₃Si lay about 0.1 to 0.2 eV per atom above measured ones, but those of Pt's alloys with Cr or Fe (CrPt₃, FePt, FePt₃ and Fe₃Pt) lay about as far below."], "structure": {"cell": {"a": 2.944, "b": 3.004, "c": 7.933}, "sites": [["V", "1a", 0, 0, 0], ["V", "1b", 0, 0.5, 0.4959], ["V", "1c", 0.5, 0, 0.7035], ["Cr", "1d", 0.5, 0.5, 0.2025], ["B", "1a", 0, 0, 0.2852], ["B", "1b", 0, 0.5, 0.7884], ["B", "1c", 0.5, 0, 0.4109], ["B", "1d", 0.5, 0.5, 0.9154]], "relaxed_in": "r²SCAN", "before_relaxation": {"source": "a guess, made by putting other elements into another crystal's structure, and relaxing or resizing it with learned potentials", "space_group": "Pmm2", "cell": {"a": 2.944, "b": 3.004, "c": 7.952}, "sites": [["V", "1a", 0, 0, 0], ["V", "1b", 0, 0.5, 0.4958], ["V", "1c", 0.5, 0, 0.7033], ["Cr", "1d", 0.5, 0.5, 0.2027], ["B", "1a", 0, 0, 0.2852], ["B", "1b", 0, 0.5, 0.7883], ["B", "1c", 0.5, 0, 0.4108], ["B", "1d", 0.5, 0.5, 0.915]]}}, "values": {"formation_energy_eV_per_atom": -0.793, "energy_above_hull_meV_per_atom": 1, "cohesive_energy_eV_per_atom": 6.08, "band_gap_eV": 0.0, "states_at_fermi_level_per_eV_per_atom": 0.38, "unenhanced_sommerfeld_coefficient_mJ_per_K2_per_mol_of_atoms": 0.9, "density_g_per_cm3": 5.87, "volume_Å3_per_atom": 8.77, "magnetic_order": "none", "dimensions_of_bonding": 3, "is_polar": true, "nearest_neighbours_Å": {"B–B": 1.78, "Cr–B": 2.2, "V–B": 2.21}, "neighbours": {"V1": "7 B (4 at 2.21, 2 at 2.25 and 1 at 2.26 Å), 4 Cr at 2.65 Å and 6 V (2 at 2.77, 2 at 2.94 and 2 at 3.00 Å)", "V2": "7 B (4 at 2.21, 2 at 2.25 and 1 at 2.32 Å), 8 V (4 at 2.67, 2 at 2.94 and 2 at 3.00 Å) and 2 Cr at 2.75 Å", "V3": "7 B (4 at 2.21, 2 at 2.25 and 1 at 2.32 Å) and 10 V at 2.67 to 3.00 Å", "Cr": "7 B (4 at 2.20, 2 at 2.23 and 1 at 2.28 Å), 6 V (4 at 2.65 and 2 at 2.75 Å) and 4 Cr (2 at 2.94 and 2 at 3.00 Å)", "B1": "2 B at 1.78 Å (112° apart), 4 Cr at 2.20 Å and 3 V (2 at 2.25 and 1 at 2.26 Å)", "B2": "2 B at 1.78 Å (111° apart) and 7 V (4 at 2.21, 2 at 2.25 and 1 at 2.32 Å)", "B3": "2 B at 1.78 Å (112° apart), 5 V (4 at 2.21 and 1 at 2.32 Å) and 2 Cr at 2.23 Å", "B4": "2 B at 1.78 Å (111° apart), 6 V (4 at 2.21 and 2 at 2.25 Å) and 1 Cr at 2.28 Å"}, "lowest_mixture_of_other_formulas": [{"formula": "VB", "space_group": "Cmcm", "share_of_atoms": 0.75, "formation_energy_eV_per_atom": -0.917, "structure_is_from": "the Materials Project"}, {"formula": "CrB", "space_group": "I4_1/amd", "share_of_atoms": 0.25, "formation_energy_eV_per_atom": -0.424, "structure_is_from": "the Materials Project"}], "energy_above_that_mixture_meV_per_atom": 1}, "notes_on_the_results": {"notes": ["The relaxed crystal is itself among the listed phases, one built by analogy with a form of TiTa₃B₄.", "No lower state came from starting with parallel or opposed spins."]}, "run_times": {"relaxation_and_ground_state": ["The learned potential PET-OMat, first guess at the structure, which DFT may not use (8 atoms): 16 s on 4 vCPUs (Intel Xeon).", "r²SCAN single point, 12 runs: from 6 s (8 atoms, 486 k-points, light settings) to 27 s (16 atoms, 216 k-points, spin-polarised, light settings) on 4 vCPUs (AMD EPYC), summing to 2.8 min.", "r²SCAN single point, 6 runs (spin-polarised, light settings): from 11 s (16 atoms, 240 k-points) to 33 s (32 atoms, 144 k-points) on 16 vCPUs (AMD EPYC), summing to 1.9 min.", "r²SCAN relaxation, 5 runs: from 10 s (8 atoms, 540 k-points, 5 steps) to 50 s (16 atoms, 240 k-points, spin-polarised, 9 steps) on 16 vCPUs (AMD EPYC), summing to 2.4 min.", "r²SCAN single point, 4 runs (spin-polarised, light settings): from 41 s (8 atoms, 480 k-points) to 59 s (16 atoms, 192 k-points) on 4 vCPUs (AMD EPYC), summing to 3.2 min.", "r²SCAN single point (16 atoms, 240 k-points, spin-polarised, light settings): 2.7 min on 16 vCPUs (AMD EPYC).", "r²SCAN single point with band energies (8 atoms, 616 k-points, bands at 500 k-points): 9 s on 16 vCPUs (AMD EPYC).", "Together these used 2.3 vCPU-hours."]}}